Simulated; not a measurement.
{"formula": "Mn2S3", "space_group": "C2/m", "property": "Bader charges", "method": {"name": "r²SCAN, with Bader's analysis of the density", "program": "our DFT code", "known_error": "In our tests on over 100 crystals, our DFT code's and VASP's mean charges of an element differed by 0.01 e in the median, and by about 0.3 e at most, in perchlorates, where our DFT code's match a calculation with all the electrons."}, "notes": ["A Bader charge is not an oxidation state: in a salt it's usually smaller, and in an alloy it also counts how the atoms share the space.", "Our own script averages the atoms' charges, and gives any maximum of the density on a bond between two like atoms of a non-metal or metalloid to those atoms.", "Electrons between the atoms, as in an electride, count as an atom's unless the density has a maximum there.", "The remaining notes are on the crystal's structure and ground state.", "Without a U, r²SCAN can turn an insulating sulfide or selenide with moments into a metal, as r²SCAN did GaV₄S₈ in our tests, though most such metals had no gap in HSE06 either.", "r²SCAN can give a metal moments that are too large, or that the real one lacks, and can choose the wrong order.", "r²SCAN's large moments on Mn made several metals' volumes over 5% too large in our tests."], "caution": "The crystal's structure or ground state is in some doubt; see the notes after the results.", "values": {"mean_charges_e": {"Mn": 1.35, "S": -0.9}, "mean_basin_volumes_Å3": {"Mn": 10.0, "S": 24.3}}, "structure": {"cell": {"a": 6.095, "b": 10.513, "c": 6.179, "beta": 109.87}, "sites": [["Mn", "2a", 0, 0, 0], ["Mn", "2d", 0, 0.5, 0.5], ["Mn", "4g", 0, 0.3388, 0], ["S", "4i", 0.2643, 0, 0.7467], ["S", "8j", 0.248, 0.1604, 0.2244]], "relaxed_in": "r²SCAN", "starting_structure": "a calculated one from the Alexandria database"}, "ground_state": {"method": "r²SCAN", "program": "our DFT code", "energy_above_hull_meV_per_atom": 20, "magnetic_order": "ferromagnetic", "kind_of_order_is_decided_in_this_method": false}, "notes_on_the_results": {"notes": ["The remaining notes are on the crystal's structure and ground state.", "The magnetic order is undecided, since the lowest states are too close to rank with confidence."]}, "run_times": {"this_property": ["Our DFT code, r²SCAN single point with Bader charges (10 atoms, 8×8×8 k-mesh, spin-polarised): 46 s on 16 vCPUs (Intel Xeon)."]}}